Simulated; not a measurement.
{"material": "amorphous SiO₂/largely crystalline HfO₂ with an oxide layer of 75% B and 25% Lu", "family": "dipole layers between amorphous silica and largely crystalline hafnia", "design": {"dopant": "Lu", "codopant": "B", "share": 75}, "added_cations_1e14_per_cm2": {"B": 5.44, "Lu": 1.81}, "method": "Learned potentials made this structure. NEP89 quenched the two films, and PET-MAD relaxed them, and then, with every mass set to 25 u, melted the middle of the stack at 5000 K, held it at 3200 K for 4.5 ps, cooled it to 1400 K in 9 ps and then to 100 K, and relaxed it. r²SCAN at 500 eV (PAW, Γ point, dipole correction) then relaxed it for up to 12 steps, towards 0.12 eV/Å. Atoms tagged 0 stayed where the potentials put them, and those tagged 2 moved as one body. The undoped stacks' and crystalline oxides' values were calculated beforehand in the DFT code, with the same PAW files. A threshold shift is the vacuum step of a blank, which is the same stack with a layer of HfO₂, less this stack's.", "check_against_measurements": "This method missed its check: for six elements, differences between mean shifts were 0.32 V off, where 0.25 was allowed and predicting no change gives 0.44. That supports a large change's direction, and not its size. The other quantities are unchecked. No measured shift was compared for B. No measured shift was compared for Lu.", "limits": "There is no silicon channel, gate metal or fixed charge, and the layer was put at the interface by hand. The potentials have no explicit long-range electrostatics. PET-MAD's energies favour large dipoles more than r²SCAN's do, so it probably exaggerates differences between layers. The slab's free faces can set its gap. The melt's height is fixed by an assumed volume for each oxide, which the added thickness mostly repeats.", "note": "This is one small glass. Its step scatters from glass to glass by 0.6 to 1.2 V, depending on the layer, so only the mean of many is a prediction. A state's shares are as the DFT code divides it among the atoms, and another division would give other shares.", "zero_of_the_shifts": "The blank only adds HfO₂ to HfO₂, which should shift nothing, yet its vacuum step lies 0.26 ± 0.05 V from that of the stack with no layer, for an unknown cause. So the zero of these shifts is unsure by about that much, and those from the blank were mostly more negative than the measured ones. This layer's mean shift is negative from the blank and positive from the stack with no layer, so the calculation doesn't show which way it moves a threshold.", "threshold_shift_of_all_cells_V": {"mean": -0.133, "standard_error": 0.079, "cells": 128, "mean_from_the_stack_with_no_layer": 0.132}, "r2SCAN": {"vacuum_step_hafnia_less_silica_eV": 0.165, "slab_gap_eV": 3.615, "highest_filled_state_shares": {"O": 0.96, "Si": 0.0, "Hf": 0.04, "B": 0.0, "Lu": 0.0}, "lowest_empty_state_shares": {"O": 0.65, "Si": 0.18, "Hf": 0.14, "B": 0.02, "Lu": 0.01}, "threshold_shift_V": -1.267, "largest_force_left_eV_per_angstrom": 0.061, "dopants": {"B": {"effective_coordination_number": 3.13, "oxygen_bond_angstrom": 1.384, "share_of_its_oxygens_on_Si": 0.24, "share_of_its_oxygens_on_Hf": 0.71}, "Lu": {"effective_coordination_number": 5.66, "oxygen_bond_angstrom": 2.239, "share_of_its_oxygens_on_Si": 0.08, "share_of_its_oxygens_on_Hf": 1.0}}, "Si_O_Si_bridges": 44, "oxygens_on_one_Si": 8, "O_O_bonds": 0}, "structure_from_the_learned_potentials": {"cell_angstrom": [10.5, 10.5, 29.0], "elements": "O Si O Si O O Si Si O Si O Si O O O O Si O O O O Si Si O O O Si O O O O O Si O O O O Si O O O O Si O O Si Si Si O O O Si O O Si O O O O O O Si Si O O O O O Si Si Si Si O O O O O Hf O Hf O Hf O O O O Hf O O O Hf O O O Hf Hf O O O O O Hf O O O Hf O O O O O Hf Hf Hf Hf Hf Hf O O Hf O O O O Hf Hf O Hf O O Hf O Hf O O O O Hf Hf Hf O O O O O O O B B O O Lu O O B O B O B O O B Lu O", "tags": "11000111100000111010100001100110101010001001010000001100100111111111110012121112111122121221121111122122122212211212212221221212222211112212121111111111111111111111", "positions_angstrom": [[1.992, 10.11, 13.154], [7.073, 1.205, 10.828], [5.775, 4.204, 5.662], [0.482, 7.724, 6.305], [7.397, 4.171, 7.672], [2.856, 3.699, 10.101], [4.682, 8.163, 11.36], [1.339, 8.871, 14.035], [10.298, 0.474, 18.323], [7.151, 4.893, 6.225], [1.87, 5.605, 8.54], [2.647, 4.184, 8.551], [4.549, 8.046, 6.563], [10.038, 4.964, 7.536], [6.863, 2.41, 9.768], [7.588, 7.714, 9.863], [6.519, 6.478, 9.86], [0.224, 9.252, 5.761], [5.482, 6.768, 11.077], [6.677, 8.81, 7.676], [6.033, 1.443, 12.191], [1.114, 0.074, 6.213], [10.056, 5.0, 5.905], [2.691, 8.866, 8.466], [0.391, 0.531, 7.581], [2.325, 4.829, 12.43], [3.135, 3.616, 11.702], [0.072, 7.45, 7.88], [1.223, 1.496, 5.432], [10.101, 5.931, 9.998], [0.463, 1.496, 12.1], [8.544, 4.627, 5.401], [3.06, 9.221, 9.995], [0.797, 4.043, 5.425], [5.838, 2.948, 14.476], [3.434, 2.932, 5.716], [7.058, 10.293, 10.066], [5.918, 7.465, 7.194], [4.088, 4.281, 7.815], [10.306, 6.548, 5.423], [3.539, 5.83, 14.481], [8.363, 1.619, 7.766], [0.286, 5.98, 8.561], [9.596, 3.527, 10.791], [2.669, 10.062, 6.266], [2.089, 5.835, 13.721], [9.507, 0.617, 8.389], [7.537, 9.067, 9.021], [5.611, 6.534, 8.486], [2.092, 7.518, 6.253], [8.942, 9.605, 8.494], [4.738, 3.371, 6.619], [8.408, 1.359, 11.725], [10.029, 1.201, 9.763], [7.131, 2.637, 8.156], [1.788, 3.089, 7.678], [8.884, 5.582, 12.251], [5.706, 2.26, 7.389], [6.842, 6.506, 6.257], [0.918, 5.183, 14.611], [4.711, 9.307, 10.137], [9.782, 1.961, 11.13], [5.914, 3.074, 12.867], [7.491, 5.203, 10.089], [4.72, 3.786, 12.074], [3.047, 7.981, 11.107], [7.948, 0.45, 17.592], [2.263, 0.019, 10.582], [1.916, 0.759, 12.013], [8.992, 5.032, 10.738], [1.808, 2.898, 6.041], [3.081, 8.616, 6.901], [2.889, 0.618, 17.252], [1.94, 8.896, 23.595], [8.452, 10.15, 19.709], [5.44, 8.894, 23.591], [1.63, 7.883, 19.84], [0.251, 6.429, 19.379], [9.106, 10.122, 15.667], [3.691, 2.497, 23.157], [2.413, 2.571, 19.52], [3.677, 0.901, 19.147], [6.48, 3.848, 19.338], [2.075, 5.362, 19.975], [3.693, 3.966, 21.766], [7.192, 3.965, 21.775], [8.495, 3.85, 18.562], [1.949, 6.454, 23.54], [4.156, 5.724, 18.392], [0.19, 3.969, 21.779], [7.19, 2.492, 23.162], [7.742, 5.407, 14.269], [9.062, 3.777, 16.425], [8.94, 6.452, 23.547], [2.734, 4.217, 18.398], [0.517, 1.861, 19.577], [10.231, 9.005, 13.91], [5.54, 7.765, 19.333], [1.74, 7.402, 13.439], [1.944, 3.645, 23.587], [7.194, 1.24, 21.576], [5.928, 6.749, 17.567], [3.699, 6.495, 21.581], [0.183, 1.243, 21.581], [0.225, 3.536, 18.438], [5.443, 5.084, 22.063], [0.188, 9.215, 21.781], [7.193, 6.493, 21.585], [5.275, 10.478, 19.997], [3.689, 9.215, 21.775], [8.938, 3.644, 23.595], [0.572, 4.365, 16.371], [7.168, 4.323, 15.78], [3.692, 7.746, 23.168], [3.494, 7.216, 19.613], [0.19, 7.748, 23.175], [8.94, 5.085, 22.071], [5.231, 0.03, 17.573], [5.442, 1.201, 23.527], [7.19, 7.745, 23.171], [3.689, 1.24, 21.575], [1.24, 5.738, 17.603], [7.192, 9.212, 21.777], [5.442, 6.451, 23.541], [3.693, 9.426, 16.378], [0.189, 2.497, 23.165], [5.229, 8.835, 12.709], [5.441, 10.328, 22.058], [0.192, 6.496, 21.589], [8.938, 8.896, 23.599], [1.939, 10.332, 22.064], [5.438, 3.643, 23.588], [6.655, 9.548, 18.813], [6.921, 8.363, 17.231], [8.847, 2.0, 19.292], [9.104, 5.199, 19.858], [1.939, 1.205, 23.532], [8.939, 10.332, 22.065], [6.157, 10.294, 13.681], [1.943, 5.085, 22.065], [4.555, 0.045, 14.845], [8.936, 1.202, 23.538], [1.905, 0.122, 19.853], [4.536, 2.775, 18.293], [6.964, 0.665, 15.451], [5.375, 5.366, 15.915], [7.912, 9.418, 13.716], [8.892, 0.601, 18.726], [9.076, 9.512, 14.42], [1.874, 9.011, 15.572], [10.033, 7.832, 18.315], [1.057, 9.229, 18.217], [7.291, 3.853, 12.517], [4.57, 7.496, 15.95], [5.859, 3.203, 18.378], [2.31, 3.487, 16.58], [7.96, 4.974, 13.03], [6.588, 2.878, 17.216], [8.008, 0.235, 16.223], [2.88, 2.068, 12.212], [7.459, 5.458, 17.434], [4.441, 6.243, 15.386], [4.987, 1.684, 16.222], [3.242, 8.577, 18.109]]}, "structure_after_r2SCAN": {"cell_angstrom": [10.5, 10.5, 29.0], "elements": "O Si O Si O O Si Si O Si O Si O O O O Si O O O O Si Si O O O Si O O O O O Si O O O O Si O O O O Si O O Si Si Si O O O Si O O Si O O O O O O Si Si O O O O O Si Si Si Si O O O O O Hf O Hf O Hf O O O O Hf O O O Hf O O O Hf Hf O O O O O Hf O O O Hf O O O O O Hf Hf Hf Hf Hf Hf O O Hf O O O O Hf Hf O Hf O O Hf O Hf O O O O Hf Hf Hf O O O O O O O B B O O Lu O O B O B O B O O B Lu O", "tags": "11000111100000111010100001100110101010001001010000001100100111111111110012121112111122121221121111122122122212211212212221221212222211112212121111111111111111111111", "positions_angstrom": [[1.77, 9.956, 13.125], [6.992, 1.188, 10.798], [5.775, 4.204, 5.662], [0.482, 7.724, 6.305], [7.397, 4.171, 7.672], [2.781, 3.616, 10.065], [4.576, 8.046, 11.395], [1.06, 8.713, 13.974], [9.95, 0.196, 18.241], [7.151, 4.893, 6.225], [1.87, 5.605, 8.54], [2.647, 4.184, 8.551], [4.549, 8.046, 6.563], [10.038, 4.964, 7.536], [6.832, 2.411, 9.748], [7.565, 7.719, 9.869], [6.508, 6.473, 9.865], [0.224, 9.252, 5.761], [5.452, 6.71, 11.068], [6.677, 8.81, 7.676], [5.883, 1.387, 12.081], [1.114, 0.074, 6.213], [10.056, 5.0, 5.905], [2.691, 8.866, 8.466], [0.391, 0.531, 7.581], [2.053, 4.669, 12.347], [2.963, 3.507, 11.677], [0.072, 7.45, 7.88], [1.223, 1.496, 5.432], [10.088, 5.901, 10.001], [0.345, 1.432, 12.133], [8.544, 4.627, 5.401], [2.997, 9.151, 10.021], [0.797, 4.043, 5.425], [5.611, 2.755, 14.367], [3.434, 2.932, 5.716], [7.0, 10.291, 10.014], [5.918, 7.465, 7.194], [4.088, 4.281, 7.815], [10.306, 6.548, 5.423], [3.228, 5.641, 14.385], [8.363, 1.619, 7.766], [0.286, 5.98, 8.561], [9.55, 3.504, 10.8], [2.669, 10.062, 6.266], [1.777, 5.667, 13.647], [9.507, 0.617, 8.389], [7.537, 9.067, 9.021], [5.611, 6.534, 8.486], [2.092, 7.518, 6.253], [8.942, 9.605, 8.494], [4.738, 3.371, 6.619], [8.309, 1.352, 11.709], [9.994, 1.192, 9.775], [7.131, 2.637, 8.156], [1.788, 3.089, 7.678], [8.752, 5.51, 12.275], [5.706, 2.26, 7.389], [6.842, 6.506, 6.257], [0.619, 4.979, 14.515], [4.635, 9.269, 10.24], [9.699, 1.938, 11.144], [5.74, 2.994, 12.785], [7.485, 5.2, 10.056], [4.535, 3.736, 12.041], [2.96, 7.842, 11.046], [7.609, 0.249, 17.515], [2.139, -0.091, 10.595], [1.767, 0.64, 12.025], [8.962, 5.016, 10.754], [1.808, 2.898, 6.041], [3.081, 8.616, 6.901], [2.582, 0.437, 17.137], [1.584, 8.586, 23.494], [8.101, 9.885, 19.61], [5.084, 8.584, 23.489], [1.297, 7.618, 19.724], [-0.09, 6.17, 19.293], [8.786, 9.935, 15.591], [3.334, 2.186, 23.056], [2.06, 2.31, 19.439], [3.32, 0.648, 19.072], [6.168, 3.621, 19.246], [1.704, 5.083, 19.876], [3.337, 3.656, 21.665], [6.836, 3.655, 21.674], [8.179, 3.583, 18.449], [1.592, 6.143, 23.438], [3.803, 5.505, 18.312], [-0.167, 3.659, 21.677], [6.833, 2.182, 23.06], [7.45, 5.325, 14.223], [8.74, 3.55, 16.298], [8.583, 6.142, 23.445], [2.402, 3.963, 18.325], [0.175, 1.584, 19.496], [9.965, 8.919, 13.806], [5.22, 7.528, 19.248], [1.425, 7.238, 13.354], [1.587, 3.335, 23.485], [6.838, 0.93, 21.474], [5.595, 6.514, 17.499], [3.342, 6.184, 21.479], [-0.174, 0.933, 21.479], [-0.09, 3.231, 18.276], [5.086, 4.773, 21.962], [-0.169, 8.904, 21.68], [6.837, 6.182, 21.483], [4.906, 10.191, 19.896], [3.332, 8.904, 21.673], [8.582, 3.333, 23.493], [0.28, 4.092, 16.267], [6.879, 4.141, 15.689], [3.335, 7.435, 23.066], [3.172, 6.995, 19.549], [-0.166, 7.438, 23.073], [8.584, 4.774, 21.969], [4.916, -0.154, 17.462], [5.085, 0.89, 23.426], [6.834, 7.434, 23.07], [3.333, 0.929, 21.474], [0.889, 5.464, 17.503], [6.836, 8.902, 21.675], [5.085, 6.14, 23.439], [3.428, 9.228, 16.317], [-0.168, 2.186, 23.064], [5.015, 8.659, 12.794], [5.085, 10.018, 21.956], [-0.164, 6.185, 21.488], [8.582, 8.586, 23.498], [1.582, 10.022, 21.962], [5.081, 3.332, 23.486], [6.3, 9.321, 18.714], [6.54, 8.143, 17.111], [8.521, 1.747, 19.223], [8.792, 4.898, 19.748], [1.582, 0.894, 23.43], [8.582, 10.022, 21.963], [5.882, 10.246, 13.632], [1.587, 4.775, 21.963], [4.236, -0.099, 14.766], [8.58, 0.891, 23.436], [1.548, -0.142, 19.739], [4.205, 2.551, 18.264], [6.645, 0.483, 15.39], [5.065, 5.165, 15.8], [7.665, 9.415, 13.541], [8.555, 0.348, 18.651], [8.796, 9.415, 14.304], [1.577, 8.813, 15.514], [9.697, 7.56, 18.202], [0.722, 8.959, 18.084], [7.108, 3.791, 12.444], [4.2, 7.278, 15.898], [5.526, 2.988, 18.296], [2.053, 3.259, 16.469], [7.762, 4.912, 13.001], [6.206, 2.707, 17.093], [7.689, 0.042, 16.156], [2.761, 1.943, 12.178], [7.134, 5.229, 17.357], [4.117, 6.041, 15.309], [4.558, 1.54, 16.163], [2.954, 8.423, 18.067]]}, "run_times": ["melt and quench of 2 cells with the learned potential PET-MAD, 64 runs (164 atoms): 1,990 to 3,538 s each on 4 vCPUs (AMD EPYC, Intel Xeon).", "r²SCAN relaxation, 128 runs (164 atoms): 103 to 1,039 s each on 16 vCPUs (AMD EPYC, Intel Xeon).", "HSE06 single point, 4 runs (164 atoms): 439 to 869 s each on 16 vCPUs (AMD EPYC, Intel Xeon)."]}